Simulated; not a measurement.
{"formula": "Tl2CeDySe4", "space_group": "P2/m", "property": "band gap", "method": {"name": "HSE06, without phonons or spin–orbit coupling", "program": "our DFT code", "known_error": "We have no test on such magnets, and in our tests on 44 magnetic insulators of 3d metals HSE06 missed the measured gap by 0.7 eV on average."}, "notes": ["Whether the gap is direct is judged in the zone of the magnetic cell, which is twice as large as the crystal's primitive cell and folds its bands.", "Spin–orbit coupling, which is left out, may narrow this gap.", "In our tests on 202 insulators with thallium, it took 0.15 eV off the gap in the median, and up to 1.0.", "Real 4f levels can lie within the gap, and absorb light below it.", "HSE06 with spin–orbit coupling isn't set up here for magnets.", "The remaining notes are on the crystal's structure and ground state.", "Dy is calculated as trivalent, with its 4f electrons held in the core, so their moment and levels are left out. Its PAW file is pslibrary's, regenerated with an added f projector that was set by agreement with VASP.", "r²SCAN leaves the 4f electron of trivalent Ce at the Fermi level, which can make an insulator a metal. A partly filled 4f shell has several states in r²SCAN, and a calculation can end in one that is up to 0.1 eV per atom above the lowest.", "r²SCAN+rVV10 can choose the wrong magnetic order, or give one to a crystal that really has none."], "caution": "The crystal's structure or ground state is in some doubt; see the notes after the results.", "values": {"band_gap_eV": 1.8, "gap_type": "indirect", "least_direct_gap_eV": 1.99, "band_gap_with_spin_orbit_eV": null}, "structure": {"cell": {"a": 7.335, "b": 4.226, "c": 8.036, "beta": 107.6}, "sites": [["Tl", "1a", 0, 0, 0], ["Tl", "1e", 0.5, 0.5, 0], ["Ce", "1f", 0, 0.5, 0.5], ["Dy", "1g", 0.5, 0, 0.5], ["Se", "2m", 0.2467, 0, 0.7112], ["Se", "2n", 0.2733, 0.5, 0.2928]], "relaxed_in": "r²SCAN+rVV10", "starting_structure": "a calculated one from the Alexandria database"}, "ground_state": {"method": "r²SCAN+rVV10", "program": "our DFT code", "energy_above_hull_meV_per_atom": 5, "band_gap_eV": 0.98, "magnetic_order_without_the_4f_moments_of_Dy": "antiferromagnetic", "kind_of_order_is_decided_in_this_method": false}, "notes_on_the_results": {"notes": ["The remaining notes are on the crystal's structure and ground state.", "The magnetic order is undecided, since the lowest states are too close to rank with confidence.", "The gap depends on the order: in r²SCAN+rVV10 and on the same k-points, another state, with a net moment of 1.0 μB per formula unit, has a gap that is 0.10 eV narrower."]}, "run_times": {"this_property": ["Our DFT code, HSE06 single point with band energies (16 atoms, 24 k-points, bands at 9 k-points, spin-polarised): 23 min on 16 vCPUs (Intel Xeon)."]}}